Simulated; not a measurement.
{"formula": "Bi2Se3", "space_group": "R-3m", "property": "point defect", "of": {"defect": "Br on Se's site", "site": ["Se", "6c", 0, 0, 0.2145]}, "method": {"name": "r²SCAN+rVV10 supercell at one k-point, searched from several starting structures in PBEsol, corrected for its size, and set against HSE06's band edges, with the energies of the states that are stable or nearly so from a larger supercell of 95 atoms", "program": "VASP 6.6.1, with our DFT code for the band edges and the permittivity, and pydefect 0.10.1 for the correction", "known_error": "Twenty donors' levels were 0.15 eV from measured ones on average, but the seven deeper than 0.1 eV were 0.4 off and the worst 1.4; formation energies were 0.5 eV off for Schottky and Frenkel pairs, nearly all in halides, and a like calculation of neutral oxygen vacancies was 0.8 eV off; those tests had no larger supercell."}, "notes": ["A DX centre isn't ruled out, since the search has missed that deep state of charge −1 in other such donors. Only the nearest neighbours are listed, so longer bonds may be left out. An element's sites are numbered in the order in which the structure lists them.", "The remaining notes are on the crystal's structure and ground state.", "Without spin–orbit coupling, the gap in r²SCAN+rVV10 of a compound of Pb, Bi or Po can be far wider than the real one, as it is in PbTe and Bi₂Te₃.", "With spin–orbit coupling a gap in r²SCAN+rVV10 is usually too narrow, so it needn't be nearer the real one than the gap without."], "values": {"host_band_gap_eV": 0.82, "stable_charges": [1, 0], "further_charges_may_be_stable": true, "transition_levels": [{"charges": "+1/0", "above_valence_band_eV": 0.82, "below_conduction_band_eV": 0.0, "kind": "shallow donor"}], "formation_energy_with_fermi_level_at_valence_band_top_eV": {"+1": -0.49, "0": 0.33}, "formation_energy_with_fermi_level_in_mid_gap_eV": -0.08, "growth_for_these_energies": {"favours_the_defect": "most", "chemical_potentials_from_elements_at_0_K_eV": {"Br": -1.17, "Se": -0.73}, "in_equilibrium_with": ["elemental Bi", "solid BiSeBr from the Materials Project"]}}, "structure": {"cell": {"a": 4.144, "c": 29.345}, "sites": [["Bi", "6c", 0, 0, 0.3992], ["Se", "3a", 0, 0, 0], ["Se", "6c", 0, 0, 0.2145]], "relaxed_in": "r²SCAN+rVV10", "starting_structure": "a measured one from the Crystallography Open Database"}, "ground_state": {"method": "r²SCAN+rVV10", "program": "our DFT code", "energy_above_hull_meV_per_atom": 0, "magnetic_order": "none"}, "notes_on_the_results": {"notes": ["Charges from +1 to −1 were calculated, in a supercell of 50 atoms whose images lie 11.0 Å apart. There, at one mean-value k-point, away from Γ, VASP relaxed 18 defect structures with PBEsol, and then, with r²SCAN+rVV10, the best at each charge that the defect held. A relaxation stops, often at its first step in the second functional, once it is predicted to gain under 4 meV more in the first or 8 meV in the second, and that gain is counted. One that runs out of steps may have up to 50 meV left. The size correction (after Kumagai and Oba) uses a static permittivity of 14 to 81 by axis. Each of two sites of Se had its own search through the charges. The numbers here are for the site Se2, on which the defect costs least in r²SCAN+rVV10, to within 0.05 eV, at a charge of +1.", "Aligned by the mean electrostatic potential, HSE06's valence-band top lies 0.16 eV below r²SCAN+rVV10's, and its conduction-band bottom 0.06 eV above r²SCAN+rVV10's, whose gap is 0.61 eV with the supercell's settings. Spin–orbit coupling is left out, and may narrow that gap by up to about 1 eV. Unless it is said below, a deep level stays put while those edges move, so its depth changes by that edge's shift.", "With r²SCAN+rVV10, VASP also relaxed the states that are stable or nearly so in a larger supercell, of 95 atoms whose images lie 14.3 Å apart, and corrected them likewise. That changed their energies by +0.03 eV at +1. The results include those changes, while the structures and any other state's energy are the first cell's. Counting from the valence-band top, the first cell alone gave (+1/0) shallow, under 0.01 eV from the conduction-band bottom by a hydrogen-like model.", "The level (+1/0) is shallow: no deeper state of its electron was found by a search that began in PBEsol, and a hydrogen-like model with a calculated band mass of 0.17 free-electron masses binds it by under 0.01 eV.", "At a charge of +1, it has 3 Bi at 3.03 Å, where Se had 3 Bi at 2.85 Å.", "The levels on the other site are only for information, and are from r²SCAN+rVV10's energies in the first supercell, counted from HSE06's valence-band top. On Se1 it costs 0.08 eV more in mid-gap, and has (+1/0) shallow, under 0.01 eV from the conduction-band bottom by a hydrogen-like model.", "Br₂ is taken as no richer than at 1000 K and 1 bar, and all else is at 0 K. With the Fermi level less than 0.49 eV above the valence-band top its energy is below zero, so it would form until it had pushed the Fermi level back."]}, "run_times": {"this_property": ["Our DFT code, r²SCAN single point, 2 runs (5 atoms): 5 s (100 k-points) and 8 s (338 k-points) on 4 vCPUs (AMD EPYC).", "Our DFT code, r²SCAN single point with band energies, 3 runs (5 atoms): from 4 s (121 k-points, bands at 4 k-points) to 13 s (200 k-points, bands at 104 k-points) on 4 vCPUs (AMD EPYC), summing to 25 s.", "Our DFT code, HSE06 single point with band energies (5 atoms, 121 k-points, bands at 4 k-points): 66 s on 16 vCPUs (AMD EPYC).", "Our DFT code, r²SCAN DFPT Γ-point phonons, permittivity and Born charges with their ground state (5 atoms, 338 k-points, further k-points of its own for the field's response): 59 s on 16 vCPUs (AMD EPYC).", "pydefect, finite-size charge corrections, 17 runs: 2 to 4 s each on 4 vCPUs (Intel Xeon), summing to 39 s.", "Its runs, timed or not, include those on the perfect crystal, and any on an element, but not those behind its hull of competing phases."]}}